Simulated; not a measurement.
{"series": "the passivants of one N vacancy (at N173, a vacancy of N) in a stack of h-BN on monolayer WSe₂, by the passivant", "what_changes": "the passivant", "about": "These values are gathered from the members' own records, and the series may have further members that aren't given here. A pair of members is compared in the methods that have both. The methods disagree on it if two put it in opposite orders, each by more than any stated margin, and it's otherwise too close to tell if one is within that margin. Signs are counted likewise. A percentage is null where the mean size is within the margin. Agreement between methods doesn't show that they're right.", "quantities": [{"quantity": "the binding energy against the free atoms or radicals, in eV, with the Fermi level at mid-gap in monolayer WSe₂", "methods_and_checks": ["Plane-wave PAW DFT, with waves that fade out about a cutoff of 510 eV and end at 561, the one k-point (¼, ¼, ¼) and 0.01 eV of Gaussian smearing. The meta-GGA r²SCAN and the screened hybrid HSE06 each relaxed all the atoms, at a fixed lattice. In this stack r²SCAN has rVV10 and HSE06 has D3(BJ), and the others have no dispersion. In the model that corrects for periodic images, the sheet has its bulk crystal's permittivities over one layer's spacing, and a further 0.6 Å of vacuum, with smoothed edges, parts it from the insulator on each side. That width was fitted to the far atoms' potentials in 58 charged states of such stacks with glasses, and in five with h-BN. The learned potential PET-MAD proposed the forms. Each defect is in its lowest held charge, and a group such as OH is whole unless a note says otherwise. A layer's band edges are calculated apart, in the same functional on a k-mesh, and lined up by the potential at its inner atoms. They are the bulk material's, and lack a thin layer's confinement, though a monolayer's are those of the lone sheet. A crystal's have r²SCAN's shift from spin–orbit coupling, which nothing else has, and a glass's lie in the tails of its bands. Against 10 measured activation energies of H₂'s reaction with dangling bonds and of the H's loss, with zero-point terms, HSE06 was 0.35 eV off on average (16% of their size). That missed our marks, but beat predicting no change between like cases. The others' mean misses were: HISS 0.36 eV (17%), r²SCAN 0.39 eV (18%). At the Si and Ge of a channel, its barriers counted from H₂ in the gas were on average 0.33 eV too low (21%), and its energies to free an H atom 0.48 eV too high (18%). Some of the measured barriers count from H₂ dissolved in the oxide, which could move that first error by 0.1 eV (6%) either way. Those are all in Si, SiGe, SiC or SiO₂, and no other material's, passivant's or step's energy was checked. r²SCAN's anharmonic X–H stretches were on average 2.6% from 12 measured ones, some of them on free surfaces. That failed our check, as it did no better between like cases than predicting no change. Against 10 measured levels of dangling bonds at Si and SiC under SiO₂, HSE06 was 0.58 eV off on average (28% of the gap). That failed our check, as it did no better between like cases than predicting no change. On Si its +1/0 levels were on average 0.31 eV too low (28%), and its 0/−1 levels 0.13 eV too high (12%). On SiC those of a C adatom over a second-layer C, which may not be the measured centre, were 2.01 eV too high (62%). Against 46 measured levels of main-group defects in bulk crystals, placed in the middle of such stacks' channels, HSE06 gave a value for 43, and was 0.13 eV off on average (7% of the gap). That missed our marks, but beat predicting no change between like cases. Against 24 measured levels of transition metals placed likewise, HSE06 was 0.18 eV off on average (13% of the gap). That passed our check. Against 9 measured levels in insulators, which are less surely assigned, HSE06 gave a value for 7, and was 0.54 eV off on average (8% of the insulator's calculated gap), mostly too low. That missed our marks, but beat predicting no change between like cases. Against 36 measured valence offsets at insulators, HSE06 was 0.73 eV off on average (36% of their size), mostly too low. That missed our marks, but beat predicting no change between like cases. HSE06's isotropic hyperfine couplings were a median of 22% from 9 measured ones. That missed our marks, but beat predicting no change between like cases."], "members": [{"member": "F", "note": "At mid-gap HSE06 has the charge +1 when bare, and 0 with the passivant. Bare: In HSE06's charge +1, 0 and −1 the atoms that have moved or rebonded reach nearly or right across the cell, so that form may need its own periodic images. Bare: In HSE06's charge +1, 0 and −1 the whole sheet has slid along the film, as only so small a cell allows. That is in its energy. With the passivant: In HSE06 these atoms have left their sites in the clean stack, by up to 1.7 Å: in charge 0, F217. The energies and levels of such a charge include that rearrangement. With the passivant: In charge +2 the atoms ended in different forms in HSE06 and r²SCAN, so part of their difference is one of structure. With the passivant: In HSE06's charge +2, +1 and 0 the whole sheet has slid along the film, as only so small a cell allows. That is in its energy.", "HSE06": 5.23, "HISS": 5.2, "r²SCAN": 5.37}, {"member": "H", "note": "At mid-gap HSE06 has the charge +1 when bare, and 0 with the passivant. Bare: In HSE06's charge +1, 0 and −1 the atoms that have moved or rebonded reach nearly or right across the cell, so that form may need its own periodic images. Bare: In HSE06's charge +1, 0 and −1 the whole sheet has slid along the film, as only so small a cell allows. That is in its energy. With the passivant: In HSE06 these atoms have left their sites in the clean stack, by up to 1.7 Å: in charge 0, H217. The energies and levels of such a charge include that rearrangement. With the passivant: In HSE06's charge +2, +1 and 0 the whole sheet has slid along the film, as only so small a cell allows. That is in its energy.", "HSE06": 3.17, "HISS": 3.06, "r²SCAN": 3.11}], "agreement": {"margin": 0.05, "all methods": {"on_each_member's_sign": {"agree": 2, "disagree": 0}, "on_each_pair's_order": {"agree": 1, "disagree": 0}}, "HISS against HSE06": {"on_each_member's_sign": {"agree": 2, "disagree": 0}, "on_each_pair's_order": {"agree": 1, "disagree": 0}, "mean_difference": -0.07, "mean_absolute_difference_as_percent_of_the_mean_size": 1.7, "mean_absolute_difference_in_changes_between_members_as_percent_of_their_mean_size": 3.9}, "r²SCAN against HSE06": {"on_each_member's_sign": {"agree": 2, "disagree": 0}, "on_each_pair's_order": {"agree": 1, "disagree": 0}, "mean_difference": 0.04, "mean_absolute_difference_as_percent_of_the_mean_size": 2.4, "mean_absolute_difference_in_changes_between_members_as_percent_of_their_mean_size": 9.7}}}, {"quantity": "the energy that passivation takes up, in eV, with atoms exchanged with their elements and the Fermi level at mid-gap in monolayer WSe₂", "methods_and_checks": ["Plane-wave PAW DFT, with waves that fade out about a cutoff of 510 eV and end at 561, the one k-point (¼, ¼, ¼) and 0.01 eV of Gaussian smearing. The meta-GGA r²SCAN and the screened hybrid HSE06 each relaxed all the atoms, at a fixed lattice. In this stack r²SCAN has rVV10 and HSE06 has D3(BJ), and the others have no dispersion. In the model that corrects for periodic images, the sheet has its bulk crystal's permittivities over one layer's spacing, and a further 0.6 Å of vacuum, with smoothed edges, parts it from the insulator on each side. That width was fitted to the far atoms' potentials in 58 charged states of such stacks with glasses, and in five with h-BN. The learned potential PET-MAD proposed the forms. Each defect is in its lowest held charge, and a group such as OH is whole unless a note says otherwise. A layer's band edges are calculated apart, in the same functional on a k-mesh, and lined up by the potential at its inner atoms. They are the bulk material's, and lack a thin layer's confinement, though a monolayer's are those of the lone sheet. A crystal's have r²SCAN's shift from spin–orbit coupling, which nothing else has, and a glass's lie in the tails of its bands. Against 10 measured activation energies of H₂'s reaction with dangling bonds and of the H's loss, with zero-point terms, HSE06 was 0.35 eV off on average (16% of their size). That missed our marks, but beat predicting no change between like cases. The others' mean misses were: HISS 0.36 eV (17%), r²SCAN 0.39 eV (18%). At the Si and Ge of a channel, its barriers counted from H₂ in the gas were on average 0.33 eV too low (21%), and its energies to free an H atom 0.48 eV too high (18%). Some of the measured barriers count from H₂ dissolved in the oxide, which could move that first error by 0.1 eV (6%) either way. Those are all in Si, SiGe, SiC or SiO₂, and no other material's, passivant's or step's energy was checked. r²SCAN's anharmonic X–H stretches were on average 2.6% from 12 measured ones, some of them on free surfaces. That failed our check, as it did no better between like cases than predicting no change. Against 10 measured levels of dangling bonds at Si and SiC under SiO₂, HSE06 was 0.58 eV off on average (28% of the gap). That failed our check, as it did no better between like cases than predicting no change. On Si its +1/0 levels were on average 0.31 eV too low (28%), and its 0/−1 levels 0.13 eV too high (12%). On SiC those of a C adatom over a second-layer C, which may not be the measured centre, were 2.01 eV too high (62%). Against 46 measured levels of main-group defects in bulk crystals, placed in the middle of such stacks' channels, HSE06 gave a value for 43, and was 0.13 eV off on average (7% of the gap). That missed our marks, but beat predicting no change between like cases. Against 24 measured levels of transition metals placed likewise, HSE06 was 0.18 eV off on average (13% of the gap). That passed our check. Against 9 measured levels in insulators, which are less surely assigned, HSE06 gave a value for 7, and was 0.54 eV off on average (8% of the insulator's calculated gap), mostly too low. That missed our marks, but beat predicting no change between like cases. Against 36 measured valence offsets at insulators, HSE06 was 0.73 eV off on average (36% of their size), mostly too low. That missed our marks, but beat predicting no change between like cases. HSE06's isotropic hyperfine couplings were a median of 22% from 9 measured ones. That missed our marks, but beat predicting no change between like cases."], "members": [{"member": "F", "note": "At mid-gap HSE06 has the charge +1 when bare, and 0 with the passivant. Bare: In HSE06's charge +1, 0 and −1 the atoms that have moved or rebonded reach nearly or right across the cell, so that form may need its own periodic images. Bare: In HSE06's charge +1, 0 and −1 the whole sheet has slid along the film, as only so small a cell allows. That is in its energy. With the passivant: In HSE06 these atoms have left their sites in the clean stack, by up to 1.7 Å: in charge 0, F217. The energies and levels of such a charge include that rearrangement. With the passivant: In charge +2 the atoms ended in different forms in HSE06 and r²SCAN, so part of their difference is one of structure. With the passivant: In HSE06's charge +2, +1 and 0 the whole sheet has slid along the film, as only so small a cell allows. That is in its energy.", "HSE06": -4.46, "HISS": -4.55, "r²SCAN": -4.51}, {"member": "H", "note": "At mid-gap HSE06 has the charge +1 when bare, and 0 with the passivant. Bare: In HSE06's charge +1, 0 and −1 the atoms that have moved or rebonded reach nearly or right across the cell, so that form may need its own periodic images. Bare: In HSE06's charge +1, 0 and −1 the whole sheet has slid along the film, as only so small a cell allows. That is in its energy. With the passivant: In HSE06 these atoms have left their sites in the clean stack, by up to 1.7 Å: in charge 0, H217. The energies and levels of such a charge include that rearrangement. With the passivant: In HSE06's charge +2, +1 and 0 the whole sheet has slid along the film, as only so small a cell allows. That is in its energy.", "HSE06": -0.91, "HISS": -0.8, "r²SCAN": -0.77}], "agreement": {"margin": 0.05, "all methods": {"on_each_member's_sign": {"agree": 2, "disagree": 0}, "on_each_pair's_order": {"agree": 1, "disagree": 0}}, "HISS against HSE06": {"on_each_member's_sign": {"agree": 2, "disagree": 0}, "on_each_pair's_order": {"agree": 1, "disagree": 0}, "mean_difference": 0.01, "mean_absolute_difference_as_percent_of_the_mean_size": 3.7, "mean_absolute_difference_in_changes_between_members_as_percent_of_their_mean_size": 5.6}, "r²SCAN against HSE06": {"on_each_member's_sign": {"agree": 2, "disagree": 0}, "on_each_pair's_order": {"agree": 1, "disagree": 0}, "mean_difference": 0.045, "mean_absolute_difference_as_percent_of_the_mean_size": 3.5, "mean_absolute_difference_in_changes_between_members_as_percent_of_their_mean_size": 5.4}}}, {"quantity": "the level +2/+1 with the passivant, in eV over the valence edge of monolayer WSe₂", "methods_and_checks": ["Plane-wave PAW DFT, with waves that fade out about a cutoff of 510 eV and end at 561, the one k-point (¼, ¼, ¼) and 0.01 eV of Gaussian smearing. The meta-GGA r²SCAN and the screened hybrid HSE06 each relaxed all the atoms, at a fixed lattice. In this stack r²SCAN has rVV10 and HSE06 has D3(BJ), and the others have no dispersion. In the model that corrects for periodic images, the sheet has its bulk crystal's permittivities over one layer's spacing, and a further 0.6 Å of vacuum, with smoothed edges, parts it from the insulator on each side. That width was fitted to the far atoms' potentials in 58 charged states of such stacks with glasses, and in five with h-BN. The learned potential PET-MAD proposed the forms. Each defect is in its lowest held charge, and a group such as OH is whole unless a note says otherwise. A layer's band edges are calculated apart, in the same functional on a k-mesh, and lined up by the potential at its inner atoms. They are the bulk material's, and lack a thin layer's confinement, though a monolayer's are those of the lone sheet. A crystal's have r²SCAN's shift from spin–orbit coupling, which nothing else has, and a glass's lie in the tails of its bands. Against 10 measured activation energies of H₂'s reaction with dangling bonds and of the H's loss, with zero-point terms, HSE06 was 0.35 eV off on average (16% of their size). That missed our marks, but beat predicting no change between like cases. The others' mean misses were: HISS 0.36 eV (17%), r²SCAN 0.39 eV (18%). At the Si and Ge of a channel, its barriers counted from H₂ in the gas were on average 0.33 eV too low (21%), and its energies to free an H atom 0.48 eV too high (18%). Some of the measured barriers count from H₂ dissolved in the oxide, which could move that first error by 0.1 eV (6%) either way. Those are all in Si, SiGe, SiC or SiO₂, and no other material's, passivant's or step's energy was checked. r²SCAN's anharmonic X–H stretches were on average 2.6% from 12 measured ones, some of them on free surfaces. That failed our check, as it did no better between like cases than predicting no change. Against 10 measured levels of dangling bonds at Si and SiC under SiO₂, HSE06 was 0.58 eV off on average (28% of the gap). That failed our check, as it did no better between like cases than predicting no change. On Si its +1/0 levels were on average 0.31 eV too low (28%), and its 0/−1 levels 0.13 eV too high (12%). On SiC those of a C adatom over a second-layer C, which may not be the measured centre, were 2.01 eV too high (62%). Against 46 measured levels of main-group defects in bulk crystals, placed in the middle of such stacks' channels, HSE06 gave a value for 43, and was 0.13 eV off on average (7% of the gap). That missed our marks, but beat predicting no change between like cases. Against 24 measured levels of transition metals placed likewise, HSE06 was 0.18 eV off on average (13% of the gap). That passed our check. Against 9 measured levels in insulators, which are less surely assigned, HSE06 gave a value for 7, and was 0.54 eV off on average (8% of the insulator's calculated gap), mostly too low. That missed our marks, but beat predicting no change between like cases. Against 36 measured valence offsets at insulators, HSE06 was 0.73 eV off on average (36% of their size), mostly too low. That missed our marks, but beat predicting no change between like cases. HSE06's isotropic hyperfine couplings were a median of 22% from 9 measured ones. That missed our marks, but beat predicting no change between like cases."], "members": [{"member": "F", "note": "In HSE06 these two charges are never the lowest together. Bare: In HSE06's charge +1, 0 and −1 the whole sheet has slid along the film, as only so small a cell allows. That is in its energy. With the passivant: In HSE06 these atoms have left their sites in the clean stack, by up to 1.7 Å: in charge 0, F217. The energies and levels of such a charge include that rearrangement. With the passivant: In charge +2 the atoms ended in different forms in HSE06 and r²SCAN, so part of their difference is one of structure. With the passivant: In HSE06's charge +2, +1 and 0 the whole sheet has slid along the film, as only so small a cell allows. That is in its energy.", "HSE06": 0.56, "HISS": 0.53, "TASK": 0.42, "r²SCAN": 0.33}, {"member": "H", "note": "In HSE06 these two charges are never the lowest together. Bare: In HSE06's charge +1, 0 and −1 the whole sheet has slid along the film, as only so small a cell allows. That is in its energy. With the passivant: In HSE06 these atoms have left their sites in the clean stack, by up to 1.7 Å: in charge 0, H217. The energies and levels of such a charge include that rearrangement. With the passivant: In HSE06's charge +2, +1 and 0 the whole sheet has slid along the film, as only so small a cell allows. That is in its energy.", "HSE06": 0.07, "HISS": 0.24, "TASK": 0.14, "r²SCAN": -0.09}], "agreement": {"margin": 0.05, "HISS against HSE06": {"on_each_member's_sign": {"agree": 2, "disagree": 0}, "on_each_pair's_order": {"agree": 1, "disagree": 0}, "mean_difference": 0.07, "mean_absolute_difference_as_percent_of_the_mean_size": 31.7, "mean_absolute_difference_in_changes_between_members_as_percent_of_their_mean_size": 40.8}, "TASK against HSE06": {"on_each_member's_sign": {"agree": 2, "disagree": 0}, "on_each_pair's_order": {"agree": 1, "disagree": 0}, "mean_difference": -0.035, "mean_absolute_difference_as_percent_of_the_mean_size": 33.3, "mean_absolute_difference_in_changes_between_members_as_percent_of_their_mean_size": 42.9}, "r²SCAN against HSE06": {"on_each_member's_sign": {"agree": 1, "disagree": 1}, "on_each_pair's_order": {"agree": 1, "disagree": 0}, "mean_difference": -0.195, "mean_absolute_difference_as_percent_of_the_mean_size": 61.9, "mean_absolute_difference_in_changes_between_members_as_percent_of_their_mean_size": 14.3}}}, {"quantity": "the level +2/0 with the passivant, in eV over the valence edge of monolayer WSe₂", "methods_and_checks": ["Plane-wave PAW DFT, with waves that fade out about a cutoff of 510 eV and end at 561, the one k-point (¼, ¼, ¼) and 0.01 eV of Gaussian smearing. The meta-GGA r²SCAN and the screened hybrid HSE06 each relaxed all the atoms, at a fixed lattice. In this stack r²SCAN has rVV10 and HSE06 has D3(BJ), and the others have no dispersion. In the model that corrects for periodic images, the sheet has its bulk crystal's permittivities over one layer's spacing, and a further 0.6 Å of vacuum, with smoothed edges, parts it from the insulator on each side. That width was fitted to the far atoms' potentials in 58 charged states of such stacks with glasses, and in five with h-BN. The learned potential PET-MAD proposed the forms. Each defect is in its lowest held charge, and a group such as OH is whole unless a note says otherwise. A layer's band edges are calculated apart, in the same functional on a k-mesh, and lined up by the potential at its inner atoms. They are the bulk material's, and lack a thin layer's confinement, though a monolayer's are those of the lone sheet. A crystal's have r²SCAN's shift from spin–orbit coupling, which nothing else has, and a glass's lie in the tails of its bands. Against 10 measured activation energies of H₂'s reaction with dangling bonds and of the H's loss, with zero-point terms, HSE06 was 0.35 eV off on average (16% of their size). That missed our marks, but beat predicting no change between like cases. The others' mean misses were: HISS 0.36 eV (17%), r²SCAN 0.39 eV (18%). At the Si and Ge of a channel, its barriers counted from H₂ in the gas were on average 0.33 eV too low (21%), and its energies to free an H atom 0.48 eV too high (18%). Some of the measured barriers count from H₂ dissolved in the oxide, which could move that first error by 0.1 eV (6%) either way. Those are all in Si, SiGe, SiC or SiO₂, and no other material's, passivant's or step's energy was checked. r²SCAN's anharmonic X–H stretches were on average 2.6% from 12 measured ones, some of them on free surfaces. That failed our check, as it did no better between like cases than predicting no change. Against 10 measured levels of dangling bonds at Si and SiC under SiO₂, HSE06 was 0.58 eV off on average (28% of the gap). That failed our check, as it did no better between like cases than predicting no change. On Si its +1/0 levels were on average 0.31 eV too low (28%), and its 0/−1 levels 0.13 eV too high (12%). On SiC those of a C adatom over a second-layer C, which may not be the measured centre, were 2.01 eV too high (62%). Against 46 measured levels of main-group defects in bulk crystals, placed in the middle of such stacks' channels, HSE06 gave a value for 43, and was 0.13 eV off on average (7% of the gap). That missed our marks, but beat predicting no change between like cases. Against 24 measured levels of transition metals placed likewise, HSE06 was 0.18 eV off on average (13% of the gap). That passed our check. Against 9 measured levels in insulators, which are less surely assigned, HSE06 gave a value for 7, and was 0.54 eV off on average (8% of the insulator's calculated gap), mostly too low. That missed our marks, but beat predicting no change between like cases. Against 36 measured valence offsets at insulators, HSE06 was 0.73 eV off on average (36% of their size), mostly too low. That missed our marks, but beat predicting no change between like cases. HSE06's isotropic hyperfine couplings were a median of 22% from 9 measured ones. That missed our marks, but beat predicting no change between like cases."], "members": [{"member": "F", "note": "Bare: In HSE06's charge +1, 0 and −1 the whole sheet has slid along the film, as only so small a cell allows. That is in its energy. With the passivant: In HSE06 these atoms have left their sites in the clean stack, by up to 1.7 Å: in charge 0, F217. The energies and levels of such a charge include that rearrangement. With the passivant: In charge +2 the atoms ended in different forms in HSE06 and r²SCAN, so part of their difference is one of structure. With the passivant: In HSE06's charge +2, +1 and 0 the whole sheet has slid along the film, as only so small a cell allows. That is in its energy.", "HSE06": 0.06, "HISS": 0.15, "TASK": -0.09, "r²SCAN": -0.11}, {"member": "H", "note": "Bare: In HSE06's charge +1, 0 and −1 the whole sheet has slid along the film, as only so small a cell allows. That is in its energy. With the passivant: In HSE06 these atoms have left their sites in the clean stack, by up to 1.7 Å: in charge 0, H217. The energies and levels of such a charge include that rearrangement. With the passivant: In HSE06's charge +2, +1 and 0 the whole sheet has slid along the film, as only so small a cell allows. That is in its energy.", "HSE06": -0.28, "HISS": -0.12, "TASK": -0.32, "r²SCAN": -0.37}], "agreement": {"margin": 0.05, "HISS against HSE06": {"on_each_member's_sign": {"agree": 2, "disagree": 0}, "on_each_pair's_order": {"agree": 1, "disagree": 0}, "mean_difference": 0.125, "mean_absolute_difference_as_percent_of_the_mean_size": 73.5, "mean_absolute_difference_in_changes_between_members_as_percent_of_their_mean_size": 20.6}, "TASK against HSE06": {"on_each_member's_sign": {"agree": 1, "disagree": 1}, "on_each_pair's_order": {"agree": 1, "disagree": 0}, "mean_difference": -0.095, "mean_absolute_difference_as_percent_of_the_mean_size": 55.9, "mean_absolute_difference_in_changes_between_members_as_percent_of_their_mean_size": 32.4}, "r²SCAN against HSE06": {"on_each_member's_sign": {"agree": 1, "disagree": 1}, "on_each_pair's_order": {"agree": 1, "disagree": 0}, "mean_difference": -0.13, "mean_absolute_difference_as_percent_of_the_mean_size": 76.5, "mean_absolute_difference_in_changes_between_members_as_percent_of_their_mean_size": 23.5}}}, {"quantity": "the level +1/0 with the passivant, in eV over the valence edge of monolayer WSe₂", "methods_and_checks": ["Plane-wave PAW DFT, with waves that fade out about a cutoff of 510 eV and end at 561, the one k-point (¼, ¼, ¼) and 0.01 eV of Gaussian smearing. The meta-GGA r²SCAN and the screened hybrid HSE06 each relaxed all the atoms, at a fixed lattice. In this stack r²SCAN has rVV10 and HSE06 has D3(BJ), and the others have no dispersion. In the model that corrects for periodic images, the sheet has its bulk crystal's permittivities over one layer's spacing, and a further 0.6 Å of vacuum, with smoothed edges, parts it from the insulator on each side. That width was fitted to the far atoms' potentials in 58 charged states of such stacks with glasses, and in five with h-BN. The learned potential PET-MAD proposed the forms. Each defect is in its lowest held charge, and a group such as OH is whole unless a note says otherwise. A layer's band edges are calculated apart, in the same functional on a k-mesh, and lined up by the potential at its inner atoms. They are the bulk material's, and lack a thin layer's confinement, though a monolayer's are those of the lone sheet. A crystal's have r²SCAN's shift from spin–orbit coupling, which nothing else has, and a glass's lie in the tails of its bands. Against 10 measured activation energies of H₂'s reaction with dangling bonds and of the H's loss, with zero-point terms, HSE06 was 0.35 eV off on average (16% of their size). That missed our marks, but beat predicting no change between like cases. The others' mean misses were: HISS 0.36 eV (17%), r²SCAN 0.39 eV (18%). At the Si and Ge of a channel, its barriers counted from H₂ in the gas were on average 0.33 eV too low (21%), and its energies to free an H atom 0.48 eV too high (18%). Some of the measured barriers count from H₂ dissolved in the oxide, which could move that first error by 0.1 eV (6%) either way. Those are all in Si, SiGe, SiC or SiO₂, and no other material's, passivant's or step's energy was checked. r²SCAN's anharmonic X–H stretches were on average 2.6% from 12 measured ones, some of them on free surfaces. That failed our check, as it did no better between like cases than predicting no change. Against 10 measured levels of dangling bonds at Si and SiC under SiO₂, HSE06 was 0.58 eV off on average (28% of the gap). That failed our check, as it did no better between like cases than predicting no change. On Si its +1/0 levels were on average 0.31 eV too low (28%), and its 0/−1 levels 0.13 eV too high (12%). On SiC those of a C adatom over a second-layer C, which may not be the measured centre, were 2.01 eV too high (62%). Against 46 measured levels of main-group defects in bulk crystals, placed in the middle of such stacks' channels, HSE06 gave a value for 43, and was 0.13 eV off on average (7% of the gap). That missed our marks, but beat predicting no change between like cases. Against 24 measured levels of transition metals placed likewise, HSE06 was 0.18 eV off on average (13% of the gap). That passed our check. Against 9 measured levels in insulators, which are less surely assigned, HSE06 gave a value for 7, and was 0.54 eV off on average (8% of the insulator's calculated gap), mostly too low. That missed our marks, but beat predicting no change between like cases. Against 36 measured valence offsets at insulators, HSE06 was 0.73 eV off on average (36% of their size), mostly too low. That missed our marks, but beat predicting no change between like cases. HSE06's isotropic hyperfine couplings were a median of 22% from 9 measured ones. That missed our marks, but beat predicting no change between like cases."], "members": [{"member": "F", "note": "In HSE06 these two charges are never the lowest together. Bare: In HSE06's charge +1, 0 and −1 the whole sheet has slid along the film, as only so small a cell allows. That is in its energy. With the passivant: In HSE06 these atoms have left their sites in the clean stack, by up to 1.7 Å: in charge 0, F217. The energies and levels of such a charge include that rearrangement. With the passivant: In charge +2 the atoms ended in different forms in HSE06 and r²SCAN, so part of their difference is one of structure. With the passivant: In HSE06's charge +2, +1 and 0 the whole sheet has slid along the film, as only so small a cell allows. That is in its energy.", "HSE06": -0.44, "HISS": -0.23, "TASK": -0.59, "r²SCAN": -0.56}, {"member": "H", "note": "In HSE06 these two charges are never the lowest together. Bare: In HSE06's charge +1, 0 and −1 the whole sheet has slid along the film, as only so small a cell allows. That is in its energy. With the passivant: In HSE06 these atoms have left their sites in the clean stack, by up to 1.7 Å: in charge 0, H217. The energies and levels of such a charge include that rearrangement. With the passivant: In HSE06's charge +2, +1 and 0 the whole sheet has slid along the film, as only so small a cell allows. That is in its energy.", "HSE06": -0.64, "HISS": -0.48, "TASK": -0.77, "r²SCAN": -0.65}], "agreement": {"margin": 0.05, "HISS against HSE06": {"on_each_member's_sign": {"agree": 2, "disagree": 0}, "on_each_pair's_order": {"agree": 1, "disagree": 0}, "mean_difference": 0.185, "mean_absolute_difference_as_percent_of_the_mean_size": 34.3, "mean_absolute_difference_in_changes_between_members_as_percent_of_their_mean_size": 25.0}, "TASK against HSE06": {"on_each_member's_sign": {"agree": 2, "disagree": 0}, "on_each_pair's_order": {"agree": 1, "disagree": 0}, "mean_difference": -0.14, "mean_absolute_difference_as_percent_of_the_mean_size": 25.9, "mean_absolute_difference_in_changes_between_members_as_percent_of_their_mean_size": 10.0}, "r²SCAN against HSE06": {"on_each_member's_sign": {"agree": 2, "disagree": 0}, "on_each_pair's_order": {"agree": 1, "disagree": 0}, "mean_difference": -0.065, "mean_absolute_difference_as_percent_of_the_mean_size": 12.0, "mean_absolute_difference_in_changes_between_members_as_percent_of_their_mean_size": 55.0}}}]}